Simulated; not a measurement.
{"formula": "Ba3PtAs", "space_group": "P2_1/c", "property": "orbital make-up of the electronic states", "method": {"name": "r²SCAN+rVV10, with Löwdin's projections of the states", "program": "our DFT code", "known_error": "In our tests on 61 crystals, our DFT code and VASP agreed within 0.05 eV on a centre and 1 point on a share nine times in ten, but another choice of orbitals often changes a share by 10 to 60% of itself, and typically moves a centre by 0.1 eV, or by 0.3 for an early metal's d and 0.7 for a metal's p."}, "notes": ["Our DFT code projects the states on free atoms' orbitals, made orthogonal by Löwdin's method, and our own script averages over energy, so counts and shares are approximate.", "A shell's centre is the mean energy of the middle 80% of its filled states, over all its element's atoms, and its marks are the means around their 10% and 90% points. Its count includes its share of the bonds, so a formally empty shell has one too.", "Energies are from the Fermi level, and states are counted down to −12 eV, or −17 for Ba 5p, As 4s and As 4p. A shell may have gaps between its marks, so its centre is a mean and needn't be a level. Weight in a distant band can pull a mark far out, and the centre too.", "Densities of states are of both spins, and are converged to about 5%, except beside narrow peaks and in dips. Those at the Fermi level are averaged over about 0.1 eV, so beside a steep edge they take in its tail.", "The rest of the states lies in shells that aren't named, such as most elements' outer s, or in no orbital, as between the atoms. Most metals' empty p shells aren't projected on, so their neighbours' counts and shares take in part of that weight.", "The empty d shell of Ba is projected on for the shares, and not for the counts.", "The d shell of Ba is wide enough to take in part of the neighbours' states, so its weight at the Fermi level can be too high.", "These states are calculated without spin–orbit coupling, which would split Ba 5p and Pt 5d."], "caution": "The crystal's structure or ground state is in some doubt; see the notes after the results.", "values": {"filled_shells": {"Ba 5p": {"electrons_per_atom": 6.0, "centre_eV": -14.09, "lower_mark_eV": -14.6, "upper_mark_eV": -13.7}, "Pt 5d": {"electrons_per_atom": 9.5, "centre_eV": -2.84, "lower_mark_eV": -3.3, "upper_mark_eV": -2.2}, "As 4s": {"electrons_per_atom": 1.8, "centre_eV": -9.82, "lower_mark_eV": -10.8, "upper_mark_eV": -9.7}, "As 4p": {"electrons_per_atom": 4.9, "centre_eV": -1.88, "lower_mark_eV": -2.7, "upper_mark_eV": -1.4}}, "states_at_the_fermi_level_per_eV_per_atom": 0.43, "mean_states_per_eV_per_atom_in_ranges_from_the_fermi_level": {"−1.5 to 0 eV": 0.28, "−0.3 to 0 eV": 0.49, "0 to 0.3 eV": 0.47, "0 to 1.5 eV": 0.75}, "shares_at_the_fermi_level_percent": {"Ba 5d": 63, "As 4p": 10, "Pt 5d": 3, "As 4s": 1, "the rest": 24}, "states_at_the_fermi_level_per_eV_per_atom_of_its_element": {"Ba 5d": 0.45, "Pt 5d": 0.064, "As 4s": 0.013, "As 4p": 0.21}}, "structure": {"cell": {"a": 9.461, "b": 8.46, "c": 8.965, "beta": 99.06}, "sites": [["Ba", "4e", 0.0644, 0.0052, 0.2132], ["Ba", "4e", 0.2849, 0.128, 0.5908], ["Ba", "4e", 0.3679, 0.7025, 0.4829], ["Pt", "4e", 0.055, 0.6827, 0.0143], ["As", "4e", 0.4179, 0.0564, 0.269]], "relaxed_in": "r²SCAN+rVV10", "starting_structure": "a calculated one from the Alexandria database"}, "ground_state": {"method": "r²SCAN+rVV10", "program": "our DFT code", "energy_above_hull_meV_per_atom": 43, "magnetic_order": "ferromagnetic", "kind_of_order_is_decided_in_this_method": false}, "notes_on_the_results": {"notes": ["Within 1.5 eV of the Fermi level the density of states, per eV and atom and averaged over about 0.1 eV, is highest (1.05) at the upper end of that range. Unaveraged, it is under 0.002, as in a gap or a very light band, from about −1.22 to −0.72 eV.", "The remaining notes are on the crystal's structure and ground state.", "The magnetic order is undecided, since a rougher run with opposed spins, which are slight within the atomic spheres, ended near or below parallel spins and wasn't followed up. DFT often gives a metal weak moments that the real one lacks, so this one's may not be real."]}, "run_times": {"this_property": ["Our DFT code, r²SCAN+rVV10 single point with density of states, 2 runs (20 atoms, 80 k-points, 448-point k-mesh for the density of states, spin-polarised): 18 to 19 min each on 16 vCPUs (Intel Xeon).", "Of these, the runs added for the analysis of the shells (methods run: r²SCAN+rVV10) used 5.0 vCPU-hours.", "Of these, the runs added for the analysis of the Fermi level (methods run: r²SCAN+rVV10) used 4.9 vCPU-hours.", "A calculation may also rest on runs that weren't added for it."]}}